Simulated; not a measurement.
{"formula": "Ca5MgTe6", "space_group": "C2/m", "property": "point defect", "of": {"defect": "I on Te's site", "site": ["Te", "4i", 0.2592, 0, 0.7438]}, "method": {"name": "HSE06 supercell at one k-point, with the atoms held where r²SCAN+rVV10 left them after a search in PBEsol, and corrected for its size", "program": "VASP 6.6.1, with our DFT code for the band gap and the permittivities, and pydefect 0.10.1 for the correction"}, "notes": ["Charges from +1 to −1 were calculated, in a supercell of 48 atoms whose images lie 11.8 Å apart. There, at one mean-value k-point, away from Γ, VASP relaxed eleven defect structures with PBEsol, and then, with r²SCAN+rVV10, the best at each charge that the defect held. A relaxation stops, often at its first step in the second functional, once it is predicted to gain under 4 meV more in the first or 8 meV in the second, and that gain is counted. One that runs out of steps may have up to 50 meV left. The size correction (after Kumagai and Oba) uses a static permittivity of 13.2 to 13.5 by axis. Of two sites it is on the one that is lowest at a charge of +1, by 0.06 eV in PBEsol. Its other charges were started only there, and on another site its levels may differ.", "Only the nearest neighbours are listed, so longer bonds may be left out.", "A shallow level's depth isn't the hybrid's own, since the model takes its mass and permittivity from the study in r²SCAN.", "The remaining notes are on the crystal's structure and ground state.", "The gap in r²SCAN+rVV10 is typically 20 to 30% too narrow, by our tests.", "With spin–orbit coupling a gap in r²SCAN+rVV10 is usually too narrow, so it needn't be nearer the real one than the gap without."], "caution": "Some of these results are doubtful; see the notes after them.", "values": {"host_band_gap_eV": 2.37, "stable_charges": [1, 0], "transition_levels": [{"charges": "+1/0", "above_valence_band_eV": 2.35, "below_conduction_band_eV": 0.03, "kind": "shallow donor"}]}, "structure": {"cell": {"a": 7.693, "b": 13.328, "c": 7.691, "beta": 109.49}, "sites": [["Ca", "2a", 0, 0, 0], ["Ca", "4g", 0, 0.3307, 0], ["Ca", "4h", 0, 0.166, 0.5], ["Mg", "2d", 0, 0.5, 0.5], ["Te", "4i", 0.2592, 0, 0.7438], ["Te", "8j", 0.2425, 0.3384, 0.7435]], "relaxed_in": "r²SCAN+rVV10", "starting_structure": "a calculated one from the Alexandria database"}, "ground_state": {"method": "r²SCAN+rVV10", "program": "our DFT code", "energy_above_hull_meV_per_atom": 21, "magnetic_order": "none"}, "repeats": [{"of": "the study of a defect in HSE06", "report": ["Our DFT code repeated one HSE06 run for each charge that counts, on the structure that was picked from VASP's runs, with its own PAW files. Counting from the valence-band top, it has (+1/0) shallow, about 0.028 eV from the conduction-band bottom by a hydrogen-like model (shallow, about 0.028 eV from the conduction-band bottom by a hydrogen-like model). VASP's values are in brackets. Any hydrogen-like estimate comes from our DFT code's own mass. The gap, the step from the supercell's k-point to the true valence-band top and the permittivity weren't repeated. Our DFT code's orbitals weren't examined, so VASP's runs decide which states count. A shallow level is a hydrogen-like estimate, and the search for a deeper state wasn't repeated.", "VASP finds no acceptor level, and the states that our DFT code repeated give none.", "The repeat doesn't remove any doubt that the notes give."], "run_times": {"this_calculation": ["Our DFT code, HSE06 single point, 2 runs (48 atoms, 1 k-point): 83 s (charged cell) and 2.2 min on 16 vCPUs (Intel Xeon).", "pydefect, finite-size charge corrections: 2 s on 4 vCPUs (Intel Xeon).", "Our DFT code, r²SCAN+rVV10 single point with band energies (12 atoms, 4×4×4 k-mesh, bands at 26 k-points): 16 s on 16 vCPUs (Intel Xeon).", "Together these used 62 vCPU-minutes."]}}], "notes_on_the_results": {"notes": ["VASP then ran HSE06 on two of the defect's structures and on the perfect cell, with the atoms held. Those are the states that were stable in r²SCAN or might become so, and the hybrid hasn't tested any other charge. The valence-band top is the perfect cell's highest level, moved by r²SCAN's step from its k-point to the true top, and the gap of 2.4 eV is HSE06's by our DFT code. These values leave out spin–orbit coupling, which narrows the ground state's gap by 0.27 eV.", "As the Fermi level rises through the gap, the defect's charge goes from +1 to 0. (+1/0) is shallow: no deeper state of its electron was found, and a hydrogen-like model with a calculated band mass of 0.37 free-electron masses binds it by roughly 0.028 eV. No negative state was found to be stable in the gap.", "Counting from the valence-band top, the study from r²SCAN+rVV10's energies, in the same gap, has (+1/0) shallow, about 0.028 eV from the conduction-band bottom by a hydrogen-like model.", "At a charge of +1, it has 5 Ca at 3.25 to 3.30 Å and 1 Mg at 3.49 Å, where Te had 1 Mg at 3.04 Å and 5 Ca at 3.15 to 3.24 Å.", "In HSE06 some of the charge is in a band at a charge of 0, so that state is left out.", "At a charge of −1 the extra electrons spread widely from each of the search's usual starting structures that settled in PBEsol, whose conduction band lies too low. So four distorted starting structures were relaxed again at a k-point where that band lies 0.17 eV higher. None gave a settled structure with those electrons localised in the gap. A DX centre isn't ruled out.", "These further numbers aren't settled. A state at a charge of 0 isn't counted, since some of the charge is in a band. If it is counted, then by HSE06's own states, at +1 and 0, (+1/0) lies 0.19 eV inside the conduction band. The energy of so spread an electron depends on the cell. At its one k-point, the perfect crystal's lowest empty level lies 0.41 eV above the conduction-band bottom, and the electron gains up to 0.09 eV by exchange with itself."], "on_the_method": {"known_error": "Twenty donors' levels were 0.13 eV from measured ones on average, but the eight deeper than 0.1 eV were 0.3 off and the worst 1.2."}}, "run_times": {"this_property": ["Our DFT code, r²SCAN single point, 2 runs (12 atoms): 12 s (3×3×3 k-mesh) and 20 s (5×5×5 k-mesh) on 4 vCPUs (AMD EPYC).", "Our DFT code, r²SCAN single point with band energies (12 atoms, 3×3×3 k-mesh, bands at 73 k-points): 13 s on 16 vCPUs (AMD EPYC).", "Our DFT code, r²SCAN single point with band energies, 2 runs (12 atoms, 3×3×3 k-mesh): 17 s (bands at 23 k-points) and 18 s (bands at 32 k-points) on 4 vCPUs (AMD EPYC).", "Our DFT code, HSE06 single point with band energies, 2 runs (12 atoms, 3×3×3 k-mesh): 82 s (bands at 1 k-point) and 2.7 min (bands at 3 k-points) on 16 vCPUs (AMD EPYC).", "Our DFT code, r²SCAN single point with band energies (12 atoms, 4×4×4 k-mesh, bands at 4 k-points): 11 s on 4 vCPUs (AMD EPYC).", "Our DFT code, r²SCAN DFPT Γ-point phonons, permittivity and Born charges with their ground state (12 atoms, 36 k-points, further k-points of its own for the field's response): 73 s on 16 vCPUs (AMD EPYC).", "pydefect, finite-size charge corrections, 11 runs: 2 to 3 s each on 4 vCPUs, summing to 23 s.", "Its runs, timed or not, include those on the perfect crystal, and the semilocal search for the defect's structures."]}}